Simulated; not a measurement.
{"formula": "Cs2RbNbTe4", "space_group": "I-42m", "property": "band gap", "method": {"name": "HSE06, without phonons or spin–orbit coupling, but for the values that name the coupling", "program": "dft", "known_error": "In our tests on 150 semiconductors to which it gave 1 to 4 eV, HSE06 missed the measured gap by 0.3 eV on average, and was up to about 1 eV too narrow in ionic ones."}, "notes": ["The change that spin–orbit coupling makes to the gap is from HSE06 made self-consistent with it.", "In our tests on 16 gaps under 4 eV, HSE06 with the coupling was 0.2 eV narrower than measured on average, and it can be 1 eV narrower in an ionic crystal.", "Coordinates of k are in the reciprocal axes of the conventional cell."], "structure": {"cell": {"a": 9.099, "c": 8.702}, "sites": [["Cs", "4c", 0, 0.5, 0], ["Rb", "2a", 0, 0, 0], ["Nb", "2b", 0, 0, 0.5], ["Te", "8i", 0.1669, 0.1669, 0.3256]], "relaxed_in": "r²SCAN+rVV10", "starting_structure": "a calculated one from the Open Quantum Materials Database"}, "values": {"band_gap_eV": 1.85, "gap_type": "direct", "valence_top_at": "zone-boundary point k = (1, 0, 0)", "conduction_bottom_at": "zone-boundary point k = (1, 0, 0)", "least_direct_gap_eV": 1.85, "band_gap_with_spin_orbit_eV": 1.69, "least_direct_gap_with_spin_orbit_eV": 1.69}, "ground_state": {"method": "r²SCAN+rVV10", "program": "dft", "energy_above_hull_meV_per_atom": 55, "band_gap_eV": 1.42, "band_gap_with_spin_orbit_eV": 1.28, "magnetic_order": "none"}, "run_times": {"this_property": ["HSE06 single point with band energies (8 atoms, 45 k-points, bands at 4 k-points): 24 s on 16 vCPUs (AMD EPYC).", "HSE06 single point (8 atoms, 16 k-points): 9 s on 16 vCPUs (AMD EPYC).", "HSE06+SOC single point (8 atoms, 16 k-points): 57 s on 16 vCPUs (AMD EPYC).", "Together these used 24 vCPU-minutes."]}}